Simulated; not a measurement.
{"formula": "Mg3VH7", "space_group": "P6_3/mmc", "property": "relaxed structure and formation energy", "method": {"name": "r²SCAN", "program": "dft", "known_error": "On magnetic metals in our tests, it missed measured formation enthalpies by 0.08 eV per atom and volumes by 2% on average. Its competing phases and elements may have used any of our builds. Put on one zero, their energies agreed within 0.13 meV per atom in nine of ten, but about one magnetic run in fifty ended in another state."}, "notes": ["A learned potential took the relaxation's first steps, and DFT finished it. No distortion of lower symmetry was looked for, except any that an order of spins or orbitals brings, so the crystal may be unstable against one.", "The hull is built from a list of measured and predicted phases of these elements, in the same method. Most of those were relaxed by a learned potential and then loosely by DFT, which in a few left the potential's cell as it was.", "In our tests the cohesive energies of 22 transition metals missed by 0.4 eV per atom on average, and a compound carries its elements' errors in proportion.", "The states at the Fermi level are averaged over about 0.1 eV.", "The formation energy leaves out zero-point energy, which matters with so much hydrogen.", "A label such as Mg1 counts that element's sites, in the structure's order.", "The formation energy is relative to hcp Mg, bcc V and H₂ molecules.", "Our list of phases has no other structure of this formula, so none was compared.", "r²SCAN can give a metal moments that are too large, or that the real one lacks, and can choose the wrong order."], "values": {"formation_energy_eV_per_atom": -0.181, "energy_above_hull_meV_per_atom": 87, "cohesive_energy_eV_per_atom": 2.56, "band_gap_eV": 0.0, "states_at_fermi_level_per_eV_per_atom": 0.09, "unenhanced_sommerfeld_coefficient_mJ_per_K2_per_mol_of_atoms": 0.21, "density_g_per_cm3": 2.04, "volume_Å3_per_atom": 9.68, "magnetic_order": "ferromagnetic", "kind_of_order_is_decided_in_this_method": true, "net_moment_μB_per_formula_unit": 2.0, "dimensions_of_bonding": 3, "is_polar": false, "nearest_neighbours_Å": {"V–H": 1.76, "Mg–H": 1.91}, "neighbours": {"Mg1": "6 H at 2.09 Å [distorted MgH₆ trigonal prism]", "Mg2": "10 H (1 at 1.91, 3 at 2.30 and 6 at 2.43 Å)", "V": "6 H at 1.76 Å [VH₆ octahedron, angles 86 to 94°]", "H1": "2 Mg at 1.91 Å (180° apart)", "H2": "1 V at 1.76 Å and 4 Mg (1 at 2.09, 1 at 2.30 and 2 at 2.43 Å)"}, "shortest_distances_of_other_pairs_Å": {"Mg–V": 2.65, "Mg–Mg": 3.15}, "lowest_mixture_of_other_formulas": [{"formula": "MgH2", "space_group": "P4_2/mnm", "share_of_atoms": 0.818, "formation_energy_eV_per_atom": -0.265, "structure_is_from": "the Materials Project"}, {"formula": "VH", "space_group": "Cccm", "share_of_atoms": 0.182, "formation_energy_eV_per_atom": -0.279, "structure_is_from": "OQMD"}], "energy_above_that_mixture_meV_per_atom": 87}, "structure": {"cell": {"a": 4.818, "c": 10.597}, "sites": [["Mg", "2b", 0, 0, 0.25], ["Mg", "4f", "1/3", "2/3", 0.0702], ["V", "2a", 0, 0, 0], ["H", "2c", "1/3", "2/3", 0.25], ["H", "12k", 0.1661, 0.3322, 0.6022]], "relaxed_in": "r²SCAN", "before_relaxation": {"source": "a guess, made by putting other elements into another crystal's structure, and relaxing or resizing it with learned potentials", "space_group": "P6_3/mmc", "cell": {"a": 4.806, "c": 10.76}, "sites": [["Mg", "2b", 0, 0, 0.25], ["Mg", "4f", "1/3", "2/3", 0.0738], ["V", "2a", 0, 0, 0], ["H", "2c", "1/3", "2/3", 0.25], ["H", "12k", 0.1668, 0.3336, 0.6008]]}}, "notes_on_the_results": {"notes": ["Through its 6 H, Mg1 shares faces with 2 V, edges with 6 Mg, and corners with 6 Mg (Mg–H–Mg 176°). Through its 10 H, Mg2 shares faces with 3 Mg and 3 V, edges with 3 Mg, and corners with 10 Mg. Through its 6 H, V shares faces with 8 Mg.", "The relaxed crystal is itself among the listed phases, one built by analogy with a form of Mg₃MnH₇.", "It has no gap, as the valence and conduction bands overlap, by at least 0.61 eV."]}, "run_times": {"relaxation_and_ground_state": ["The learned potential PET-OMat, first guess at the structure, which DFT may not use (22 atoms): 7 s on 4 vCPUs (Intel Xeon).", "r²SCAN single point, 2 runs (22 atoms): 10 s (75 k-points, spin-polarised) and 14 s (256 k-points, light settings) on 4 vCPUs (Intel Xeon).", "r²SCAN single point, 10 runs (spin-polarised): from 6 s (22 atoms, 256 k-points, light settings) to 44 s (44 atoms, 300 k-points) on 16 vCPUs (Intel Xeon), summing to 3.6 min.", "r²SCAN relaxation, 2 runs (22 atoms, spin-polarised, 6 steps): 13 s (256 k-points) and 15 s (500 k-points) on 16 vCPUs.", "r²SCAN single point with band energies, 4 runs (22 atoms, 600 k-points, spin-polarised): from 15 s (bands at 6 k-points) to 35 s (bands at 114 k-points) on 16 vCPUs (Intel Xeon), summing to 1.7 min.", "Together these used 95 vCPU-minutes."]}}